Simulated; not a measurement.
{"formula": "Cu2HgGeS4", "space_group": "I-42m", "property": "thermal expansion", "method": {"name": "the quasi-harmonic approximation to first order (Grüneisen's relation), by finite displacements in r²SCAN", "program": "The DFT code for the forces and stresses, with our own scripts for the phonons and their sums", "known_error": "In our test of r²SCAN on 31 insulators without moments, mostly simple and all bonded in three dimensions, the mean coefficient near 300 K was typically 9% from the measured one, and nine in ten were within 20%, while the seven whose axes were compared, all uniaxial, were typically 1 × 10⁻⁶/K off along an axis and 4 at worst, which a crystal that expands more may exceed."}, "notes": ["The phonons are frozen waves at 3 special wavevectors, in supercells of up to 32 atoms, with the crystal pulled and pushed by up to 0.8%.", "The modes and the stiffness are kept as at 0 K, so above 300 K a real crystal's coefficient usually rises further than these do.", "The full quasi-harmonic approximation, which lets the crystal soften as it swells, tends to overshoot in insulators. Here the full approximation takes each frequency as a straight line in the strain. In our test on seven cubic crystals, a fifth to a third of its rise over the first-order value came from that simplification.", "The listed modes are at the volume of 0 K, and their Grüneisen parameters are for pressure from all sides. A single mode's is less sure than a group's, above all at a low frequency.", "Left out are defects, melting and other changes of phase, and any anharmonicity beyond the modes' shift with strain.", "A mean coefficient is over the directions, and at one temperature unless a range is named. The bulk moduli are Reuss's bound. Those at 0 and 300 K are the static lattice's at those temperatures' volumes, so they have only the softening that comes from swelling. The modes are grouped by frequency, and their Grüneisen parameters are weighted by heat capacity. Those, the thermal pressures and any compliances are at the volume of 0 K with zero-point motion, and the mean coefficient is the thermal pressure over three times the modulus there.", "Wavevectors q are in the reciprocal axes of the conventional cell.", "The values leave out spin–orbit coupling.", "The remaining notes are on the crystal's structure and ground state.", "r²SCAN puts Cu's and Ag's filled d levels too high, so such a compound's gap is typically 0.6 to 1.1 eV too narrow, and can close."], "values": {"mean_linear_expansion_at_300_K_1e-6_per_K": 10.4, "expansion_by_axis_at_300_K_1e-6_per_K": {"a": 11.4, "b": 11.4, "c": 8.6}, "thermal_pressure_by_axis_at_300_K_MPa_per_K": {"a": 2.4, "b": 2.4, "c": 2.2}, "compliances_at_0_K_per_TPa": {"S11 + S12": 12.1, "S13": -8.03, "S33": 21.3}, "mean_linear_expansion_by_temperature_1e-6_per_K": {"100 K": 5.2, "200 K": 9.1, "300 K": 10.4, "400 K": 11.0, "500 K": 11.2, "700 K": 11.5, "1000 K": 11.6, "1300 K": 11.7}, "mean_linear_expansion_from_300_to_1000_K_1e-6_per_K": 11.3, "fully_quasi_harmonic_expansion_at_300_K_1e-6_per_K": 11.0, "mean_gruneisen_parameter_at_300_K": 1.23, "mean_frequency_by_half_of_the_modes_cm-1": {"lower": 90, "upper": 291}, "gruneisen_parameter_by_half_of_the_modes": {"lower": 0.8, "upper": 1.8}, "part_of_mean_expansion_by_half_of_the_modes_1e-6_per_K": {"lower": 3.6, "upper": 6.9}, "thermal_pressure_at_300_K_MPa_per_K": 2.3, "zero_point_swelling_percent_of_volume": 0.59, "volume_at_300_K_Å3_per_atom": 20.12, "density_at_300_K_g_per_cm3": 5.45, "static_bulk_modulus_GPa": 77, "bulk_modulus_at_0_K_GPa": 75, "bulk_modulus_at_300_K_GPa": 73, "heat_capacity_at_constant_pressure_at_300_K_J_per_K_mol_atoms": 23.1, "specific_heat_at_300_K_J_per_g_K": 0.35, "calculated_wavevectors": [{"at": "q = (1/4, 0, 1/4)", "percent_of_zone": 25.0, "modes_as_cm-1_and_gruneisen_parameter": [[29, -0.1], [35, -0.6], [47, 0.0], [55, 0.0], [62, 0.4], [78, 0.7], [81, 1.4], [103, 1.2], [104, 1.2], [144, 2.1], [146, 1.7], [149, 2.1], [228, 1.72], [246, 2.04], [254, 1.97], [256, 2.21], [270, 1.74], [273, 1.51], [278, 1.38], [287, 1.87], [326, 1.59], [352, 1.58], [363, 1.5], [372, 1.45]]}, {"at": "q = (1/4, 0, 3/4)", "percent_of_zone": 25.0, "modes_as_cm-1_and_gruneisen_parameter": [[35, -0.5], [41, 0.0], [47, 0.5], [64, 0.0], [70, 0.3], [74, 0.1], [97, 1.1], [99, 0.8], [113, 1.7], [144, 1.9], [150, 1.7], [154, 1.7], [227, 1.76], [242, 1.87], [253, 2.27], [257, 2.05], [265, 2.05], [268, 1.72], [274, 1.35], [290, 1.81], [327, 1.56], [353, 1.55], [360, 1.45], [376, 1.46]]}, {"at": "q = (1/2, 1/4, 1/4)", "percent_of_zone": 50.0, "modes_as_cm-1_and_gruneisen_parameter": [[37, -0.3], [42, 0.0], [46, 0.3], [64, -0.2], [70, 0.3], [79, 0.4], [87, 1.0], [97, 1.0], [122, 2.0], [143, 1.3], [150, 1.5], [154, 2.2], [222, 1.87], [238, 1.98], [246, 2.35], [258, 2.32], [264, 1.5], [275, 1.49], [283, 1.68], [290, 1.74], [327, 1.59], [352, 1.54], [356, 1.52], [378, 1.44]]}]}, "measured": ["Measured: density 5.5339 g/cm³ (tetragonal, low-temperature modification, X-ray density).", "Measured: density 5.5339 g/cm³ (low-temperature tetragonal, calculated from X-ray cell).", "Measured: volume 19.84 Å³/atom (diffraction)."], "structure": {"cell": {"a": 5.507, "c": 10.492}, "sites": [["Cu", "4d", 0, 0.5, 0.25], ["Hg", "2a", 0, 0, 0], ["Ge", "2b", 0, 0, 0.5], ["S", "8i", 0.2251, 0.2251, 0.365]], "relaxed_in": "r²SCAN", "starting_structure": "a measured one from the Crystallography Open Database"}, "ground_state": {"method": "r²SCAN", "program": "dft", "energy_above_hull_meV_per_atom": 0, "magnetic_order": "none"}, "notes_on_the_results": {"notes": ["As a check, another set that samples the zone more coarsely (3 special wavevectors, in supercells of up to 32 atoms) gives a mean coefficient of 10.3 × 10⁻⁶/K and a mean Grüneisen parameter of 1.21. Along an axis the two sets' coefficients differ by up to 0.7 × 10⁻⁶/K. Both sets were chosen by the learned potentials PET-OMAD and PET-MAD, which give 6.6 and 11.3 × 10⁻⁶/K for the mean coefficient, on structures that the potentials relaxed and DFT didn't.", "In the coarser set of wavevectors, the Grüneisen parameters of the groups of modes differ by up to 0.04, and their mean frequencies by up to 1%.", "Modes with a negative Grüneisen parameter cancel 2% of what the rest adds to the mean coefficient. In the coarser set that share is 5%.", "In DFT the crystal has no imaginary mode at the wavevectors that were calculated for these numbers, near the volume that zero-point motion gives it. It is stable throughout the zone in the learned potentials PET-OMAD, PET-MAD and PET-OMat, on structures that the potentials relaxed and DFT didn't.", "A separate calculation of its harmonic spectrum, by frozen waves, found no imaginary mode at its own wavevectors."]}, "run_times": {"this_property": ["The learned potential PET-OMAD, relaxation, and quasi-harmonic phonons in supercells (8-atom unit cell): 1.8 min on 4 vCPUs (Intel Xeon).", "The learned potential PET-MAD, relaxation, and quasi-harmonic phonons in supercells (8-atom unit cell): 2.8 min on 4 vCPUs (AMD EPYC).", "The learned potential PET-OMat, relaxation, and quasi-harmonic phonons in supercells (8-atom unit cell): 1.7 min on 4 vCPUs (Intel Xeon).", "r²SCAN single point, 14 runs (8 atoms, 392 k-points): 19 to 24 s each on 4 vCPUs (AMD EPYC), summing to 5.0 min.", "r²SCAN single point, 256 runs (32 atoms): from 48 s to 1.8 min (both of those: 96 k-points) on 16 vCPUs (AMD EPYC), summing to 4.9 h.", "Together these used 80 vCPU-hours."]}}